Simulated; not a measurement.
{"formula": "BaTl2Sb", "space_group": "P4mm", "property": "electric field gradients and quadrupole couplings", "method": {"name": "r²SCAN+rVV10", "program": "dft", "known_error": "In our tests on 74 crystals, 83 quadrupole couplings of various elements lay typically 10% from the measured ones, and within 25% four times in five, though small ones can be far off."}, "notes": ["The gradients are for atoms at rest. Vzz is the tensor's principal value of largest size. A coupling is the size of eQVzz/h, for the isotope's tabulated quadrupole moment Q (Stone, IAEA, INDC(NDS)-0833, 2021).", "Spin–orbit coupling is left out, which can move the gradients at and beside Tl and Sb. In our tests it moved some heavy elements' by next to nothing, and Bi's in Bi₂Se₃ by over half.", "We haven't compared a gradient at Tl with measurement, so the known error doesn't cover it."], "caution": "Some of these results are doubtful; see the notes after them.", "values": {"sites": {"Ba": {"Vzz_1e21_V_per_m2": 3.72, "asymmetry": 0.0, "isotope": "137Ba", "quadrupole_coupling_size_MHz": 21.2, "highest_NQR_line_MHz": 10.6}, "Tl": {"Vzz_1e21_V_per_m2": 10.3, "asymmetry": 0.35}, "Sb": {"Vzz_1e21_V_per_m2": 6.85, "asymmetry": 0.0, "Vzz_axis": "along c", "isotope": "121Sb", "quadrupole_coupling_size_MHz": 89.9, "highest_NQR_line_MHz": 27.0}}}, "structure": {"cell": {"a": 4.725, "c": 6.129}, "sites": [["Ba", "1a", 0, 0, 0], ["Tl", "2c", 0.5, 0, 0.4632], ["Sb", "1b", 0.5, 0.5, 0.8177]], "relaxed_in": "r²SCAN+rVV10", "starting_structure": "a calculated one from the Alexandria database"}, "ground_state": {"method": "r²SCAN+rVV10", "program": "dft", "energy_above_hull_meV_per_atom": 0, "magnetic_order": "none"}, "notes_on_the_results": {"notes": ["By Löwdin's projections, Sb's p orbital along the axis of Vzz holds 1.16 electrons, and the two across it 1.20 each on average. These counts move charge from anions to cations, so they compare only between sites with like neighbours, and to about 0.03 electron. In our tests an imbalance of under 0.2 electron followed the gradient poorly.", "At Ba and Tl, a coarser mesh of k-points may change the gradient by up to a quarter, or by 0.04 × 10²¹ V/m² where it is small.", "The remaining notes are on the crystal's structure and ground state.", "Spin–orbit coupling takes the ground state's density of states at the Fermi level from 0.25 to 0.35 per eV per atom."]}, "run_times": {"this_property": ["r²SCAN+rVV10 single point with electric field gradients, 2 runs (4 atoms): 10 s (7,514 k-points) and 11 s (2,880 k-points) on 16 vCPUs.", "r²SCAN+rVV10 single point (4 atoms, 1,536 k-points): 38 s on 4 vCPUs (Intel Xeon).", "Together these used 8.1 vCPU-minutes."]}}